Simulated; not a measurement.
{"formula": "AlSb", "space_group": "F-43m", "property": "relaxed structure and ground state", "method": {"name": "PBEsol", "program": "dft", "in_general": "The crystal is relaxed with density functional theory in a plane-wave PAW code, using PBEsol, a GGA functional, with spin. DFT starts from a learned potential's guess (PET-MAD or PET-OMat) where that lies near the starting structure, and from the starting structure too where the guess goes far. A few collinear magnetic orders are tried wherever a moment survives, and the relaxation keeps the starting symmetry unless such an order lowers it. All this is at 0 K, for perfectly ordered crystals, without zero-point energy, spin–orbit coupling, a Hubbard U or long-range dispersion forces."}, "values": {"volume_Å3_per_atom": 29.19, "density_g_per_cm3": 4.23, "formation_energy_eV_per_atom": -0.12, "band_gap_eV": 1.14, "least_direct_gap_eV": 1.47, "magnetic_order": "none"}, "structure": {"cell": {"a": 6.158}, "sites": [["Al", "4a", 0, 0, 0], ["Sb", "4c", 0.25, 0.25, 0.25]], "relaxed_in": "PBEsol", "starting_structure": "a measured one from the Crystallography Open Database", "before_relaxation": {"space_group": "F-43m", "cell": {"a": 6.126}, "sites": [["Al", "4a", 0, 0, 0], ["Sb", "4c", 0.25, 0.25, 0.25]]}}, "measured": ["Measured at an unlisted temperature: a = 6.135 Å (Wyckoff, Crystal Structures, volume 1, 1963; COD 9008832). The relaxed volume is 1.1% larger.", "The calculation began from the structure of COD 1010152 (Owen and Preston, Proceedings of the Physical Society of London, 1923, doi:10.1088/1478-7814/36/1/339)."], "notes_on_the_results": {"notes": ["Relaxed AlSb: space group F-43m, 2 atoms in the primitive cell, 29.19 Å³ per atom, 4.23 g/cm³", "Neighbours: Al has 4 Sb at 2.67 Å [tetrahedron]. Sb has 4 Al at 2.67 Å [tetrahedron].", "Formation energy: −0.120 eV per atom, from fcc Al (space group Fm-3m) and rhombohedral Sb (space group R-3m).", "Magnetism: no moments survive from a start with parallel spins.", "Band gap (PBEsol): 1.14 eV, indirect, from Γ to a point near k = (0.89, 0, 0). The least direct gap is 1.47 eV, at Γ. Here k is in the reciprocal axes of the conventional cell."]}, "run_times": {"this_calculation": ["PBEsol single point, 2 runs (2 atoms): 1 s (9×9×9 k-mesh) and 2 s (6×6×6 k-mesh, spin-polarised) on 4 vCPUs (Intel Xeon).", "PBEsol relaxation (2 atoms, 6×6×6 k-mesh, 4 steps): 2 s on 4 vCPUs (Intel Xeon).", "PBEsol single point with band energies, 3 runs (2 atoms, 6×6×6 k-mesh): from 1 s (bands at 46 k-points) to 1 s (bands at 7 k-points) on 4 vCPUs (Intel Xeon), summing to 3 s.", "Together these used 32 vCPU-seconds."]}}